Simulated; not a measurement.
{"formula": "Pt2Ag3Au3", "space_group": "Immm", "property": "Mössbauer parameters", "of": {"nucleus": "197Au"}, "method": {"name": "r²SCAN", "program": "dft", "known_error": "Those of linear gold(I) were 11 to 38% too small, and those of square-planar gold(III) up to 1.9 mm/s off, most of all where the measured one is near zero."}, "notes": ["Spin–orbit coupling is left out, which can move the gradients at and beside Pt and Au. In our tests it moved some heavy elements' by next to nothing, and Bi's in Bi₂Se₃ by over half.", "Where the asymmetry is near 1, the signs and Vzz's axis say little."], "values": {"sites": {"Au1": {"isomer_shift_mm_per_s": null, "quadrupole_splitting_mm_per_s": 0.68, "Vzz_1e21_V_per_m2": 6.45, "asymmetry": 0.02, "Vzz_axis": "along b"}, "Au2": {"isomer_shift_mm_per_s": null, "quadrupole_splitting_mm_per_s": -0.44, "Vzz_1e21_V_per_m2": -3.64, "asymmetry": 0.94, "Vzz_axis": "along c"}}}, "structure": {"cell": {"a": 4.019, "b": 4.091, "c": 16.29}, "sites": [["Pt", "4i", 0, 0, 0.2506], ["Ag", "2a", 0, 0, 0], ["Ag", "4j", 0.5, 0, 0.1278], ["Au", "2c", 0.5, 0.5, 0], ["Au", "4j", 0.5, 0, 0.3725]], "relaxed_in": "r²SCAN", "starting_structure": "a calculated one from the Alexandria database"}, "ground_state": {"method": "r²SCAN", "program": "dft", "energy_above_hull_meV_per_atom": 35, "magnetic_order": "none"}, "notes_on_the_results": {"notes": ["The parameters are for atoms at rest. Velocities are for the γ ray of 77.3 keV. The splitting has the sign of eQVzz, for the ground level's tabulated quadrupole moment Q of +547 mb (Stone, IAEA, INDC(NDS)-0833, 2021). A site's number counts its element's sites in the structure's order.", "At Au1 the isomer shift comes out as +0.46 mm/s.", "At Au2 the isomer shift comes out as +0.24 mm/s.", "By Löwdin's projections in the DFT code, Au1's d orbitals hold 9.79 electrons, and dxy + dx²−y² − (dxz + dyz)/2 − dz² is −0.01, with z along the axis of Vzz; Au2's d orbitals hold 9.75 electrons, and dxy + dx²−y² − (dxz + dyz)/2 − dz² is +0.02, with z along the axis of Vzz. These counts move charge from anions to cations, so they compare only between sites with like neighbours, and to about 0.03 electron. A positive imbalance makes Vzz more positive, but uneven p orbitals, which aren't counted, often outweigh it.", "The isomer shift is against a source in Pt, from the density at the nucleus by a straight line that is fitted to the measured shifts of 12 sites. It misses those by nearly a fifth of their range, so the shift isn't given as a value."]}, "run_times": {"this_property": ["r²SCAN single point with electric field gradients (8 atoms, 3,087 k-points): 3.6 min on 4 vCPUs (Intel Xeon).", "r²SCAN single point with electric field gradients on a coarser k-mesh as a check (8 atoms, 1,600 k-points): 1.9 min on 4 vCPUs (Intel Xeon).", "r²SCAN single point (8 atoms, 675 k-points): 37 s on 4 vCPUs (AMD EPYC).", "Together these used 24 vCPU-minutes."]}}